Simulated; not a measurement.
{"film": "amorphous In–Ga–Zn oxide (In:Ga:Zn = 5:1:3)", "defect": "none", "method": "Plane-wave PAW DFT in VASP 6.6.1, with the potentials In_d, Ga_d_GW, Zn, O and H, at 450 eV, in a periodic amorphous cell of about 72 metal atoms, made self-consistent at the one k-point (¼, ¼, ¼). Each run begins with a rough one in PBEsol, which in a charged cell gives a BRMIX warning, as it starts from neutral atoms. Every run is a single point at a structure that r²SCAN relaxed in our DFT code, in a cell that a learned potential had quenched. The O K edge is the absorption of X-rays by one O's 1s electron, in the dipole approximation, as the mean of three polarisations. The cell is made self-consistent, without spin, with a whole 1s electron or half of one taken from that O and from the cell, in the meta-GGA r²SCAN or LAK. With that density held, the empty levels are found at four special k-points. A line's energy is its level, plus the cost in total energy of the whole hole in the same functional, plus one constant for each method, which puts crystalline ZnO's highest peak at 537.6 eV, the median of seven published spectra, which span 1.1 eV. Lines are Gaussians, 1 eV wide at half height, and there are no vibrations or excitations of a second electron. Everything is for 528 to 548 eV. The edge is where the cross-section first reaches 0.25 Mb, the mean energy is weighted by it, and a peak is a maximum that stands out by 3% of the highest. An initial-state shift is the depth of r²SCAN's 1s level with no hole, less the mean in the perfect cell. The O were drawn at random. In, Ga and Zn count as bonded to O within 2.65, 2.35 and 2.5 Å, and to H within 2.45, 2.2 and 2.25, and H to O within 1.3.", "film's_making": "The film is modelled by 6 cubic, periodic and stoichiometric cells of 168 atoms, with no surface and no hydrogen of their own. A learned potential cooled each from a melt, at 10 K/ps from 1,900 to 700 K, at no pressure. 2 more of this film's cells were dropped for beginning to crystallise. r²SCAN relaxed the cells to zero pressure, though a cube keeps a shear stress of about 1 GPa, and aged them: it put a vacancy (neutral, and +2) or a proton at each O, or a hydride beside each metal atom, relaxed, undid that and relaxed again, and kept any form that was over 0.04 eV lower with no O–O or metal–metal bond. A wider search can still find lower ones. A sputtered or ALD film isn't made so, and its structure may differ.", "known_errors": "At three sites in r²SCAN with a whole hole, a 3×3×3 mesh in place of the four k-points changed the cross-section by 1% on average, and moved the edge and peaks by at most 0.1 eV, though a faint peak can come or go. No larger cell was tried, and no second code has repeated a spectrum.", "lab_check": "Six measured peaks of crystalline β-Ga₂O₃, In₂O₃ and Mg(OH)₂ were compared with our nearest ones. On the scale that we had fixed beforehand, from the highest peaks of ZnO and MgO, r²SCAN's with a whole hole were 1.0 eV off on average, or 30% of the peaks' spacing, which misses our bar of 15%. That matched different peaks of MgO, so after seeing the spectra we set the scale here on ZnO alone. On it the miss is 0.5 eV (15%) with a whole hole in either functional, which is no fresh test. Half a hole does as well on the oxides, but gives no separate first peak in the hydroxide. The heights weren't checked, and we found no measured spectrum of a film like these or of a defect.", "series": "O K edges: perfect cells of amorphous In–Ga–Zn oxide (In:Ga:Zn = 5:1:3)", "cell": {"name": "cell 1", "atoms": "In40 Ga8 Zn24 O96", "side_Å": 12.89, "film's_density_g/cm³": 6.31}, "atoms": [{"O": "atom 88", "neighbours_(and_how_many_O_each_metal_has)": "Zn at 1.96 Å (4 O), In at 2.17 Å (6 O), In at 2.26 Å (6 O), In at 2.28 Å (6 O)", "initial-state_shift_in_r²SCAN_eV": 0.05, "cross-section_in_Mb_at_every_0.5_eV_from_528_eV": {"r²SCAN, whole hole": "0.00 0.00 0.00 0.00 0.00 0.02 0.06 0.15 0.33 0.58 0.97 1.33 1.31 1.03 0.71 0.55 0.55 0.60 0.59 0.56 0.59 0.65 0.64 0.56 0.50 0.47 0.44 0.44 0.49 0.56 0.54 0.43 0.35 0.30 0.27 0.27 0.27 0.26 0.26 0.27 0.29"}, "peaks_in_eV_(and_Mb)": {"r²SCAN, whole hole": "533.7 (1.37), 538.7 (0.66), 542.6 (0.56)", "r²SCAN, half a hole": "533.9 (1.47), 536.3 (0.76), 538.6 (0.84), 542.5 (0.69)", "LAK, whole hole": "533.6 (1.35), 538.7 (0.61), 542.6 (0.57)"}, "edge_eV": {"r²SCAN, whole hole": 531.82, "r²SCAN, half a hole": 531.66, "LAK, whole hole": 531.76}, "mean_energy_eV": {"r²SCAN, whole hole": 538.14, "r²SCAN, half a hole": 538.28, "LAK, whole hole": 538.12}}, {"O": "atom 165", "neighbours_(and_how_many_O_each_metal_has)": "In at 2.10 Å (5 O), In at 2.11 Å (6 O), In at 2.15 Å (6 O)", "initial-state_shift_in_r²SCAN_eV": -0.54, "cross-section_in_Mb_at_every_0.5_eV_from_528_eV": {"r²SCAN, whole hole": "0.00 0.00 0.00 0.00 0.02 0.06 0.17 0.38 0.63 0.86 0.92 0.76 0.70 0.76 0.69 0.56 0.54 0.65 0.81 0.86 0.75 0.60 0.51 0.49 0.49 0.48 0.47 0.41 0.33 0.28 0.28 0.33 0.38 0.41 0.39 0.35 0.32 0.31 0.34 0.38 0.38"}, "peaks_in_eV_(and_Mb)": {"r²SCAN, whole hole": "532.8 (0.93), 534.5 (0.76), 537.4 (0.86), 544.6 (0.41)", "r²SCAN, half a hole": "532.8 (0.95), 534.4 (0.86), 537.3 (1.02), 544.2 (0.47), 547.3 (0.42)", "LAK, whole hole": "532.8 (0.91), 534.4 (0.78), 537.4 (0.84), 544.7 (0.40)"}, "edge_eV": {"r²SCAN, whole hole": 531.22, "r²SCAN, half a hole": 531.03, "LAK, whole hole": 531.2}, "mean_energy_eV": {"r²SCAN, whole hole": 538.2, "r²SCAN, half a hole": 538.27, "LAK, whole hole": 538.19}}, {"O": "atom 159", "neighbours_(and_how_many_O_each_metal_has)": "Zn at 1.91 Å (4 O), Zn at 2.00 Å (4 O), Zn at 2.03 Å (5 O), In at 2.12 Å (5 O)", "initial-state_shift_in_r²SCAN_eV": -0.02, "cross-section_in_Mb_at_every_0.5_eV_from_528_eV": {"r²SCAN, whole hole": "0.00 0.00 0.00 0.00 0.00 0.01 0.04 0.09 0.21 0.39 0.57 0.73 0.86 1.00 1.01 0.94 0.88 0.82 0.81 0.82 0.78 0.77 0.71 0.58 0.51 0.47 0.43 0.38 0.34 0.36 0.40 0.43 0.47 0.50 0.47 0.41 0.34 0.27 0.26 0.28 0.30"}, "peaks_in_eV_(and_Mb)": {"r²SCAN, whole hole": "534.8 (1.03), 544.5 (0.50)", "r²SCAN, half a hole": "536.8 (1.07), 538.5 (0.95), 544.4 (0.60)", "LAK, whole hole": "534.7 (1.00), 544.5 (0.49)"}, "edge_eV": {"r²SCAN, whole hole": 532.13, "r²SCAN, half a hole": 531.99, "LAK, whole hole": 532.02}, "mean_energy_eV": {"r²SCAN, whole hole": 538.61, "r²SCAN, half a hole": 538.88, "LAK, whole hole": 538.53}}, {"O": "atom 167", "neighbours_(and_how_many_O_each_metal_has)": "In at 2.11 Å (5 O), In at 2.15 Å (6 O), In at 2.31 Å (6 O)", "initial-state_shift_in_r²SCAN_eV": -0.41, "cross-section_in_Mb_at_every_0.5_eV_from_528_eV": {"r²SCAN, whole hole": "0.00 0.00 0.00 0.01 0.02 0.06 0.15 0.33 0.63 0.98 1.07 0.99 0.80 0.66 0.64 0.69 0.79 0.74 0.62 0.56 0.56 0.56 0.53 0.51 0.49 0.41 0.37 0.36 0.33 0.27 0.25 0.25 0.25 0.25 0.26 0.28 0.34 0.40 0.42 0.43 0.41"}, "peaks_in_eV_(and_Mb)": {"r²SCAN, whole hole": "532.9 (1.07), 536.1 (0.80)", "r²SCAN, half a hole": "533.4 (1.09), 536.1 (1.01)", "LAK, whole hole": "532.9 (1.04), 536.0 (0.77)"}, "edge_eV": {"r²SCAN, whole hole": 531.31, "r²SCAN, half a hole": 531.15, "LAK, whole hole": 531.28}, "mean_energy_eV": {"r²SCAN, whole hole": 537.93, "r²SCAN, half a hole": 537.92, "LAK, whole hole": 537.92}}, {"O": "atom 95", "neighbours_(and_how_many_O_each_metal_has)": "Zn at 1.98 Å (6 O), In at 2.07 Å (6 O), In at 2.11 Å (6 O)", "initial-state_shift_in_r²SCAN_eV": -0.85, "cross-section_in_Mb_at_every_0.5_eV_from_528_eV": {"r²SCAN, whole hole": "0.00 0.00 0.00 0.01 0.04 0.10 0.20 0.36 0.58 0.82 0.90 0.78 0.67 0.63 0.62 0.62 0.65 0.64 0.61 0.64 0.66 0.63 0.59 0.57 0.59 0.58 0.53 0.55 0.53 0.42 0.38 0.37 0.35 0.34 0.33 0.31 0.28 0.27 0.27 0.27 0.28"}, "peaks_in_eV_(and_Mb)": {"r²SCAN, whole hole": "532.9 (0.90), 536.1 (0.65), 537.9 (0.66), 541.6 (0.56)", "r²SCAN, half a hole": "533.1 (0.90), 536.1 (0.76), 537.8 (0.76), 539.7 (0.73), 541.3 (0.76)", "LAK, whole hole": "532.9 (0.89), 536.0 (0.64), 538.0 (0.64), 541.7 (0.54)"}, "edge_eV": {"r²SCAN, whole hole": 531.17, "r²SCAN, half a hole": 531.04, "LAK, whole hole": 531.16}, "mean_energy_eV": {"r²SCAN, whole hole": 538.19, "r²SCAN, half a hole": 538.31, "LAK, whole hole": 538.16}}, {"O": "atom 143", "neighbours_(and_how_many_O_each_metal_has)": "Zn at 1.98 Å (5 O), Zn at 2.06 Å (4 O), In at 2.13 Å (5 O), In at 2.17 Å (6 O)", "initial-state_shift_in_r²SCAN_eV": 0.39, "cross-section_in_Mb_at_every_0.5_eV_from_528_eV": {"r²SCAN, whole hole": "0.00 0.00 0.00 0.00 0.00 0.01 0.06 0.15 0.28 0.48 0.80 1.10 1.06 0.87 0.73 0.67 0.74 0.91 1.00 0.84 0.64 0.53 0.51 0.52 0.55 0.58 0.57 0.51 0.42 0.34 0.30 0.30 0.32 0.31 0.30 0.28 0.29 0.31 0.33 0.35 0.37"}, "peaks_in_eV_(and_Mb)": {"r²SCAN, whole hole": "533.7 (1.13), 536.9 (1.00), 540.7 (0.58)", "r²SCAN, half a hole": "533.6 (1.08), 536.9 (1.22), 540.7 (0.77)", "LAK, whole hole": "533.6 (1.17), 536.8 (0.94), 540.8 (0.55)"}, "edge_eV": {"r²SCAN, whole hole": 531.9, "r²SCAN, half a hole": 531.78, "LAK, whole hole": 531.89}, "mean_energy_eV": {"r²SCAN, whole hole": 538.29, "r²SCAN, half a hole": 538.47, "LAK, whole hole": 538.24}}, {"O": "atom 72", "neighbours_(and_how_many_O_each_metal_has)": "Ga at 1.84 Å (4 O), In at 2.18 Å (6 O), In at 2.20 Å (6 O), Zn at 2.21 Å (4 O)", "initial-state_shift_in_r²SCAN_eV": 0.45, "cross-section_in_Mb_at_every_0.5_eV_from_528_eV": {"r²SCAN, whole hole": "0.00 0.00 0.00 0.00 0.00 0.00 0.02 0.06 0.14 0.28 0.51 0.82 1.12 1.29 1.17 0.95 0.85 0.79 0.75 0.71 0.66 0.64 0.68 0.70 0.68 0.61 0.54 0.46 0.37 0.32 0.33 0.33 0.32 0.29 0.26 0.27 0.27 0.25 0.28 0.31 0.31"}, "peaks_in_eV_(and_Mb)": {"r²SCAN, whole hole": "534.5 (1.29), 539.5 (0.70)", "r²SCAN, half a hole": "534.7 (1.19), 539.5 (0.93)", "LAK, whole hole": "534.6 (1.30), 539.6 (0.67)"}, "edge_eV": {"r²SCAN, whole hole": 532.42, "r²SCAN, half a hole": 532.35, "LAK, whole hole": 532.4}, "mean_energy_eV": {"r²SCAN, whole hole": 538.31, "r²SCAN, half a hole": 538.6, "LAK, whole hole": 538.28}}, {"O": "atom 141", "neighbours_(and_how_many_O_each_metal_has)": "Zn at 1.96 Å (4 O), Zn at 2.09 Å (5 O), In at 2.16 Å (6 O), In at 2.18 Å (6 O)", "initial-state_shift_in_r²SCAN_eV": 0.15, "cross-section_in_Mb_at_every_0.5_eV_from_528_eV": {"r²SCAN, whole hole": "0.00 0.00 0.00 0.00 0.00 0.02 0.06 0.13 0.27 0.51 0.84 1.11 1.07 0.84 0.77 0.73 0.62 0.57 0.66 0.83 0.93 0.93 0.85 0.73 0.61 0.49 0.39 0.33 0.31 0.28 0.24 0.23 0.23 0.25 0.29 0.33 0.36 0.38 0.38 0.37 0.37"}, "peaks_in_eV_(and_Mb)": {"r²SCAN, whole hole": "533.7 (1.14), 538.3 (0.94)", "r²SCAN, half a hole": "533.7 (1.08), 538.4 (1.14)", "LAK, whole hole": "533.7 (1.11), 538.3 (0.90)"}, "edge_eV": {"r²SCAN, whole hole": 531.96, "r²SCAN, half a hole": 531.76, "LAK, whole hole": 531.93}, "mean_energy_eV": {"r²SCAN, whole hole": 538.29, "r²SCAN, half a hole": 538.46, "LAK, whole hole": 538.26}}], "mean_spectrum_of_those_atoms": {"cross-section_in_Mb_at_every_0.5_eV_from_528_eV": {"r²SCAN, whole hole": "0.00 0.00 0.00 0.00 0.01 0.04 0.09 0.21 0.38 0.61 0.82 0.95 0.95 0.89 0.79 0.71 0.70 0.71 0.73 0.73 0.70 0.66 0.63 0.58 0.55 0.51 0.47 0.43 0.39 0.35 0.34 0.34 0.33 0.33 0.32 0.31 0.31 0.31 0.32 0.33 0.34", "r²SCAN, half a hole": "0.00 0.00 0.00 0.01 0.03 0.07 0.14 0.25 0.41 0.60 0.80 0.94 0.99 0.95 0.86 0.82 0.84 0.89 0.91 0.88 0.84 0.82 0.79 0.76 0.72 0.67 0.61 0.54 0.48 0.44 0.43 0.41 0.40 0.39 0.38 0.36 0.35 0.35 0.36 0.36 0.37", "LAK, whole hole": "0.00 0.00 0.00 0.00 0.01 0.04 0.10 0.21 0.39 0.62 0.83 0.95 0.95 0.88 0.78 0.70 0.68 0.69 0.70 0.69 0.66 0.63 0.59 0.55 0.52 0.49 0.45 0.42 0.39 0.35 0.34 0.33 0.33 0.33 0.32 0.31 0.30 0.30 0.31 0.33 0.34"}, "peaks_in_eV_(and_Mb)": {"r²SCAN, whole hole": "533.7 (0.97), 537.2 (0.73)", "r²SCAN, half a hole": "534.0 (0.99), 536.9 (0.91)", "LAK, whole hole": "533.7 (0.97)"}, "edge_eV": {"r²SCAN, whole hole": 531.65, "r²SCAN, half a hole": 531.51, "LAK, whole hole": 531.62}, "mean_energy_eV": {"r²SCAN, whole hole": 538.25, "r²SCAN, half a hole": 538.4, "LAK, whole hole": 538.21}}, "run_times": ["r²SCAN ground state, with core levels and field gradients, in VASP (168 atoms): 720 s on 16 vCPUs (Intel Xeon).", "r²SCAN single point with a core hole, and its absorption at that density, in VASP, 8 runs (168 atoms): 1,604 to 2,552 s each on 16 vCPUs (AMD EPYC, Intel Xeon).", "r²SCAN single point with half a core hole, and its absorption at that density, in VASP, 8 runs (168 atoms): 1,833 to 2,287 s each on 16 vCPUs (AMD EPYC, Intel Xeon).", "LAK single point with a core hole, and its absorption at that density, in VASP, 8 runs (168 atoms): 1,867 to 2,795 s each on 16 vCPUs (AMD EPYC, Intel Xeon).", "LAK ground state, with core levels and field gradients, in VASP (168 atoms): 557 s on 16 vCPUs (Intel Xeon)."]}